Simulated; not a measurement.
{"formula": "MgAg2Zn9", "space_group": "P6/mmm", "property": "Bader charges", "method": {"name": "r²SCAN, with Bader's analysis of the density", "program": "our DFT code", "known_error": "In our tests on over 100 crystals, our DFT code's and VASP's mean charges of an element differed by 0.01 e in the median, and by about 0.3 e at most, in perchlorates, where our DFT code's match a calculation with all the electrons."}, "notes": ["Sites are numbered by element in the order of the structure's list, and are given only where an element's atoms differ by 0.05 e or more.", "A Bader charge is not an oxidation state: in a salt it's usually smaller, and in an alloy it also counts how the atoms share the space.", "Our own script averages the atoms' charges, and gives any maximum of the density on a bond between two like atoms of a non-metal or metalloid to those atoms.", "Electrons between the atoms, as in an electride, count as an atom's unless the density has a maximum there."], "structure": {"cell": {"a": 8.689, "c": 2.853}, "sites": [["Mg", "1a", 0, 0, 0], ["Ag", "2c", "1/3", "2/3", 0], ["Zn", "3f", 0.5, 0, 0], ["Zn", "6m", 0.1741, 0.3482, 0.5]], "relaxed_in": "r²SCAN", "starting_structure": "a calculated one from the Alexandria database"}, "values": {"mean_charges_e": {"Mg": 1.57, "Ag": -0.4, "Zn": -0.08}, "charges_of_unlike_sites_e": {"Zn1": 0.13, "Zn2": -0.19}, "mean_basin_volumes_Å3": {"Mg": 6.4, "Ag": 17.5, "Zn": 16.1}}, "ground_state": {"method": "r²SCAN", "program": "our DFT code", "energy_above_hull_meV_per_atom": 83, "magnetic_order": "none"}, "run_times": {"this_property": ["Our DFT code, r²SCAN single point with Bader charges (12 atoms, 612 k-points): 45 s on 4 vCPUs (Intel Xeon)."]}}